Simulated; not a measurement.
{"formula": "NaMgInBr6", "space_group": "P-31c", "property": "electric field gradients and quadrupole couplings", "method": {"name": "r²SCAN+rVV10", "program": "dft", "known_error": "In our tests on 74 crystals, 83 quadrupole couplings of various elements lay typically 10% from the measured ones, and within 25% four times in five, though small ones can be far off."}, "notes": ["The gradients are for atoms at rest. Vzz is the tensor's principal value of largest size. A coupling is the size of eQVzz/h, for the isotope's tabulated quadrupole moment Q (Stone, IAEA, INDC(NDS)-0833, 2021).", "Spin–orbit coupling is left out, which can move the gradients at and beside In. In our tests it moved some heavy elements' by next to nothing, and Bi's in Bi₂Se₃ by over half.", "The remaining notes are on the crystal's structure and ground state.", "The gap of a halide in r²SCAN+rVV10 is typically 25 to 35% too narrow, by our tests."], "caution": "Some of these results are doubtful; see the notes after them.", "values": {"sites": {"Na": {"Vzz_1e21_V_per_m2": -0.134, "asymmetry": 0.0, "isotope": "23Na", "quadrupole_coupling_size_MHz": 0.338, "highest_NQR_line_MHz": 0.169}, "Mg": {"Vzz_1e21_V_per_m2": 0.033, "asymmetry": 0.0, "isotope": "25Mg", "quadrupole_coupling_size_MHz": 0.157, "highest_NQR_line_MHz": 0.047}, "In": {"Vzz_1e21_V_per_m2": 0.28, "asymmetry": 0.0, "isotope": "115In", "quadrupole_coupling_size_MHz": 5.25, "highest_NQR_line_MHz": 0.875}, "Br": {"Vzz_1e21_V_per_m2": -21.5, "asymmetry": 0.99, "isotope": "79Br", "quadrupole_coupling_size_MHz": 160, "highest_NQR_line_MHz": 92.3}}}, "structure": {"cell": {"a": 6.804, "c": 12.859}, "sites": [["Na", "2b", 0, 0, 0], ["Mg", "2c", "1/3", "2/3", 0.25], ["In", "2d", "2/3", "1/3", 0.25], ["Br", "12i", 0.0023, 0.3574, 0.1309]], "relaxed_in": "r²SCAN+rVV10", "starting_structure": "a calculated one from the Alexandria database"}, "ground_state": {"method": "r²SCAN+rVV10", "program": "dft", "energy_above_hull_meV_per_atom": 10, "magnetic_order": "none"}, "notes_on_the_results": {"notes": ["By Löwdin's projections, Br's p orbital along the axis of Vzz holds 1.95 electrons, and the two across it 1.79 each on average. These counts move charge from anions to cations, so they compare only between sites with like neighbours, and to about 0.03 electron. In our tests an imbalance of under 0.2 electron followed the gradient poorly.", "Where the asymmetry is near 1, Vzz's sign and axis say little."]}, "run_times": {"this_property": ["r²SCAN+rVV10 single point with electric field gradients (18 atoms, 75 k-points): 22 s on 4 vCPUs (Intel Xeon).", "r²SCAN+rVV10 single point (18 atoms, 75 k-points): 35 s on 4 vCPUs (Intel Xeon).", "Together these used 3.8 vCPU-minutes."]}}